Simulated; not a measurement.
{"formula": "Sc2AsSe", "space_group": "R-3m", "property": "surface energy and work function", "of": {"face": "(0 0 0 1)", "termination": "half a plane of Se, with Sc at 1.68 Å beneath it as cut"}, "method": {"name": "r²SCAN on a slab", "program": "dft", "known_error": "In our r²SCAN tests, work functions were 0.2 eV too low on average and up to 0.7 (37 faces of 16 crystals), and five elements' mean surface energies within 21% of measurement; compounds' are untested."}, "notes": ["The surface stress is rough: in our test on one face of a metal, it went from 0.8 to 1.9 N/m with the mesh and the thickness.", "The cut leaves half of one plane on each side, and a face that ends in a whole plane can have very different values.", "The cut breaks 23.2 Sc–Se (2.79 Å) bonds per nm², for the two new faces together.", "The slab is bare and stoichiometric. A learned potential (PET-OMat) chose its cut and starting positions, from which r²SCAN relaxed it. A reconstruction may have been missed, and no other thickness was tried."], "values": {"surface_energy_J_per_m2": 1.16, "work_function_eV": 4.42, "tensile_surface_stress_averaged_over_directions_N_per_m": -0.1, "outer_atoms_move_out_from_slab_middle_A": {"Se": -0.07}}, "structure": {"cell": {"a": 3.862, "c": 19.055}, "sites": [["Sc", "6c", 0, 0, 0.2548], ["As", "3a", 0, 0, 0], ["Se", "3b", 0, 0, 0.5]], "relaxed_in": "r²SCAN", "starting_structure": "a calculated one from the Alexandria database", "slab": {"atoms": 16, "thickness_A": 12.7, "surface_cell": {"a": 3.86, "b": 6.69, "gamma": 90.0}}}, "ground_state": {"method": "r²SCAN", "program": "dft", "energy_above_hull_meV_per_atom": 6, "magnetic_order": "none"}, "notes_on_the_results": {"notes": ["The remaining notes are on the crystal's structure and ground state.", "The crystal lies 6 meV per atom above another structure of this formula, one from Alexandria in space group P6_3/mmc."]}, "run_times": {"this_property": ["The learned potential PET-OMat, first guess at the structure, which DFT may not use (4 atoms): 9 s on 4 vCPUs (AMD EPYC).", "The learned potential PET-OMat, screening and relaxations of candidate slabs, 3 runs (at most 112 atoms): from 24 s (1 face) to 77 s (13 faces) on 16 vCPUs (AMD EPYC), summing to 2.3 min.", "r²SCAN relaxation in a fixed cell, 4 runs (cell with vacuum): from 15 s (24 atoms, 50 k-points, 4 steps) to 1.8 min (40 atoms, 30 k-points, 6 steps) on 16 vCPUs, summing to 3.4 min.", "r²SCAN single point, 6 runs: from 33 s (8 atoms, 1,260 k-points) to 97 s (40 atoms, 63 k-points, cell with vacuum) on 16 vCPUs, summing to 5.5 min.", "r²SCAN single point, 2 runs (4 atoms): 1.8 min (2,352 k-points) and 2.9 min (3,920 k-points) on 4 vCPUs (Intel Xeon).", "Together these used 3.3 vCPU-hours.", "These runs were for 4 cuts of its faces together."]}}